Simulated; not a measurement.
{"formula": "TiV3O8", "space_group": "Cc", "property": "electric field gradients and quadrupole couplings", "method": {"name": "r²SCAN+U (U = 1.4 eV on Ti and 1 eV on V)", "program": "dft", "known_error": "In our tests on 74 crystals, none a known magnet or with a U, 83 quadrupole couplings lay typically 10% from the measured ones, but small ones can be far off, and in four salts with nearly degenerate d orbitals Fe's Mössbauer splittings were mostly 1.6 to 3 times too large."}, "notes": ["The gradients are for atoms at rest. Vzz is the tensor's principal value of largest size. A coupling is the size of eQVzz/h, for the isotope's tabulated quadrupole moment Q (Stone, IAEA, INDC(NDS)-0833, 2021). A site's number counts its element's sites in the structure's order.", "The gradients are those of the magnetic state, whose order, uneven filling of the orbitals or slight distortion can give a site a gradient or an asymmetry that the structure's symmetry forbids. Where it makes a site's atoms differ, the largest is given. An NQR line leaves out the hyperfine field of that order, which would split it.", "The remaining notes are on the crystal's structure and ground state.", "r²SCAN+U can choose the wrong magnetic order, or give one to a crystal that really has none.", "A U can give moments to a compound with one d electron that really has none, as it does the metal SrVO₃, and VO₂, whose ions really pair."], "caution": "Some of these results are doubtful; see the notes after them.", "values": {"sites": {"Ti": {"Vzz_1e21_V_per_m2": 2.42, "asymmetry": 0.76, "isotope": "49Ti", "quadrupole_coupling_size_MHz": 14.4, "highest_NQR_line_MHz": 2.9}, "V1": {"Vzz_1e21_V_per_m2": 7.42, "asymmetry": 0.44, "Vzz_axis": "towards a neighbouring O", "isotope": "51V", "quadrupole_coupling_size_MHz": 9.34, "highest_NQR_line_MHz": 1.96}, "V2": {"Vzz_1e21_V_per_m2": 6.31, "asymmetry": 0.28, "Vzz_axis": "towards a neighbouring O", "isotope": "51V", "quadrupole_coupling_size_MHz": 7.94, "highest_NQR_line_MHz": 1.69}, "V3": {"Vzz_1e21_V_per_m2": 7.36, "asymmetry": 0.23, "Vzz_axis": "towards a neighbouring O", "isotope": "51V", "quadrupole_coupling_size_MHz": 9.25, "highest_NQR_line_MHz": 1.97}, "O1": {"Vzz_1e21_V_per_m2": -3.04, "asymmetry": 0.75, "isotope": "17O", "quadrupole_coupling_size_MHz": 1.88, "highest_NQR_line_MHz": 0.519}, "O2": {"Vzz_1e21_V_per_m2": 2.03, "asymmetry": 0.29, "isotope": "17O", "quadrupole_coupling_size_MHz": 1.26, "highest_NQR_line_MHz": 0.371}, "O3": {"Vzz_1e21_V_per_m2": 2.19, "asymmetry": 0.33, "isotope": "17O", "quadrupole_coupling_size_MHz": 1.36, "highest_NQR_line_MHz": 0.398}, "O4": {"Vzz_1e21_V_per_m2": 2.17, "asymmetry": 0.84, "isotope": "17O", "quadrupole_coupling_size_MHz": 1.34, "highest_NQR_line_MHz": 0.365}, "O5": {"Vzz_1e21_V_per_m2": 2.51, "asymmetry": 0.79, "isotope": "17O", "quadrupole_coupling_size_MHz": 1.55, "highest_NQR_line_MHz": 0.425}, "O6": {"Vzz_1e21_V_per_m2": -1.64, "asymmetry": 0.85, "isotope": "17O", "quadrupole_coupling_size_MHz": 1.01, "highest_NQR_line_MHz": 0.274}, "O7": {"Vzz_1e21_V_per_m2": 3.5, "asymmetry": 0.37, "isotope": "17O", "quadrupole_coupling_size_MHz": 2.17, "highest_NQR_line_MHz": 0.633}, "O8": {"Vzz_1e21_V_per_m2": -2.65, "asymmetry": 0.31, "isotope": "17O", "quadrupole_coupling_size_MHz": 1.64, "highest_NQR_line_MHz": 0.484}}}, "structure": {"cell": {"a": 12.207, "b": 3.712, "c": 12.876, "beta": 107.42}, "sites": [["Ti", "4a", 0, 0.005, 0], ["V", "4a", 0.0869, 0.0465, 0.2916], ["V", "4a", 0.2915, 0.0505, 0.9815], ["V", "4a", 0.3818, 0.0007, 0.2733], ["O", "4a", 0.0519, 0.4941, 0.7898], ["O", "4a", 0.0569, 0.0002, 0.14], ["O", "4a", 0.1335, 0.0014, 0.4539], ["O", "4a", 0.2467, -0.0047, 0.8243], ["O", "4a", 0.3221, 0.497, 0.4901], ["O", "4a", 0.3248, -0.0005, 0.1399], ["O", "4a", 0.4246, 0.4984, 0.8105], ["O", "4a", 0.4531, 0.0036, 0.9672]], "relaxed_in": "r²SCAN+U (U = 1.4 eV on Ti and 1 eV on V)", "starting_structure": "a calculated one from the Alexandria database"}, "ground_state": {"method": "r²SCAN+U", "program": "dft", "energy_above_hull_meV_per_atom": 18, "magnetic_order": "ferromagnetic"}, "notes_on_the_results": {"notes": ["By Löwdin's projections, V1's d orbitals hold 3.16 electrons, and dxy + dx²−y² − (dxz + dyz)/2 − dz² is +0.53, with z along the axis of Vzz; V2's d orbitals hold 3.16 electrons, and dxy + dx²−y² − (dxz + dyz)/2 − dz² is +0.48, with z along the axis of Vzz; V3's d orbitals hold 3.21 electrons, and dxy + dx²−y² − (dxz + dyz)/2 − dz² is +0.42, with z along the axis of Vzz. These counts move charge from anions to cations, so they compare only between sites with like neighbours, and to about 0.03 electron. A positive imbalance makes Vzz more positive, but uneven p orbitals, which aren't counted, often outweigh it.", "Where the asymmetry is near 1, Vzz's sign and axis say little.", "The remaining notes are on the crystal's structure and ground state.", "The electrons with a U may settle in several states, and this is the lowest that a search found in this cell."]}, "run_times": {"this_property": ["r²SCAN+U single point with electric field gradients (24 atoms, 144 k-points, spin-polarised): 63 s on 16 vCPUs (AMD EPYC).", "r²SCAN+U single point (24 atoms, 144 k-points, spin-polarised): 90 s on 16 vCPUs (AMD EPYC).", "Together these used 41 vCPU-minutes."]}}